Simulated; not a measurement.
{"film": "amorphous In–Ga–Zn oxide (In:Ga:Zn = 4:1:1)", "defect": "an oxygen vacancy", "method": "Plane-wave PAW DFT in VASP 6.6.1, with the potentials In_d, Ga_d_GW, Zn, O and H, at 450 eV, in a periodic amorphous cell of about 72 metal atoms, made self-consistent at the one k-point (¼, ¼, ¼). Each run begins with a rough one in PBEsol, which in a charged cell gives a BRMIX warning, as it starts from neutral atoms. Every run is a single point at a structure that r²SCAN relaxed in our DFT code, in a cell that a learned potential had quenched. A defect's structure is a minimum from a search about one site. It needn't be the lowest there, nor its charge the stable one. The cell has one defect for about 100 O, and a uniform background cancels any charge. Its O are matched to the perfect film's by the least movement, which also names any vacant site, and a distance from the defect is from the nearest of that site and its H. r²SCAN and LAK are meta-GGAs, and HSE06 is a screened hybrid. A hyperfine coupling, as ESR or ENDOR sees it, is between the cell's one unpaired electron and a nucleus, with the atoms at rest, scalar relativity and no spin–orbit coupling. It has an isotropic (Fermi contact) part and a dipolar one, and its principal values include both. The core's polarisation is included for O, and left out for the metals. The nuclear g-factors are 5.586 for ¹H, −0.758 for ¹⁷O, 1.231 for ¹¹⁵In, 1.344 for ⁶⁹Ga and 0.350 for ⁶⁷Zn, from PySCF's table. An atom's spin is that within its own sphere, so the atoms' spins add up to less than one, and H's small sphere holds only about 37% of a neutral H atom's. The spread is the share of the atoms over which the spin lies, by the participation ratio of their spins' sizes. The pattern's standard deviation is that in field of all the ESR lines together, resolved splittings included, from the couplings of all the cell's In, Ga and H, taken as those isotopes, over all directions, at a g of 2 and in a much greater field. It isn't one line's width, and where one nucleus gives most of it, ESR may see separate lines. In, Ga and Zn count as bonded to O within 2.65, 2.35 and 2.5 Å, and to H within 2.45, 2.2 and 2.25, and H to O within 1.3.", "film's_making": "The film is modelled by 7 cubic, periodic and stoichiometric cells of 174 atoms, with no surface and no hydrogen of their own. A learned potential cooled each from a melt, at 10 K/ps from 1,900 to 700 K, at no pressure. 1 more of this film's cells was dropped for beginning to crystallise. r²SCAN relaxed the cells to zero pressure, though a cube keeps a shear stress of about 1 GPa, and aged them: it put a vacancy (neutral, and +2) or a proton at each O, or a hydride beside each metal atom, relaxed, undid that and relaxed again, and kept any form that was over 0.04 eV lower with no O–O or metal–metal bond. A wider search can still find lower ones. A sputtered or ALD film isn't made so, and its structure may differ.", "known_errors": "Such a form is almost never the stable one, and many sites have none. Of about 2,100, 99% lay over the mean of the two neighbouring charges in HSE06, and a neutral H atom by 1.7 to 3.2 eV. In eight small radicals in r²SCAN, each element's largest principal values were on average within 3% of those of PySCF with all electrons. In another, whose spin lies in a p orbital of O, r²SCAN's isotropic part there was 50% too large, and HSE06's 4%. At a Zn with spin in its d shell, the core's term that is left out can exceed the isotropic coupling. In six defects' cells in r²SCAN, four k-points moved the largest isotropic coupling by at most 3%, though in three the gap closed, so a larger cell, which wasn't tried, might not hold the electron so. LAK's and HSE06's values are at r²SCAN's structure, and would differ at their own. No second code has repeated a film.", "lab_check": "Against the largest principal values at ten nuclei, of interstitial Zn in ZnSe, H in CaF₂, muonium in MgO and the radicals ZnH, GaO and InO, HSE06's median miss was 5%, with eight within 30%, which passes our bars of 15% and three quarters. r²SCAN's was 5%, and LAK's 6%. But the only Ga and In among them, in GaO and InO, were 46 and 68% too small in HSE06, 30 and 44% in r²SCAN, and 10 and 12% in LAK. We found no measured coupling of a vacancy, or in a film.", "series": "Hyperfine couplings: oxygen vacancies in amorphous In–Ga–Zn oxide (In:Ga:Zn = 4:1:1)", "cell": {"name": "cell 4, site 98", "atoms_with_no_defect": "In48 Ga12 Zn12 O102", "side_Å": 13.05, "film's_density_g/cm³": 6.37}, "charge": "+1", "metals_about_the_vacant_site_in_the_perfect_film": "In3Zn", "atoms_within_4_Å_of_the_defect_or_described_below,_by_their_numbers_in_this_cell,_xyz_in_Å": "the vacant site: 0.00 0.00 0.00; In 22: 1.18 1.15 -1.10; In 37: -1.86 -0.75 -1.04; Zn 62: 1.23 -1.76 1.10; O 133: -2.20 1.00 0.05; In 17: -0.83 1.87 1.33; O 102: 0.89 0.91 2.10; O 76: -1.95 -1.64 1.29; O 73: -0.57 -1.87 -2.17; O 157: 0.30 3.01 -0.02; O 95: 1.36 -2.78 -0.46; O 115: 2.57 -0.25 -1.88; Zn 61: 1.48 -1.85 -2.22; O 142: 2.74 1.81 0.21; O 110: 3.03 -0.86 1.09; O 117: 0.36 1.79 -2.87; Ga 54: 2.75 0.86 1.85; O 98: 0.56 -1.86 2.85; O 130: -1.91 0.86 3.00; Ga 53: -3.03 -0.39 2.14; O 134: -2.48 0.54 -2.81; In 3: 0.12 0.31 3.94; In 27: -1.69 -3.13 -3.42", "about_this_form": ["In r²SCAN this form's highest filled level lies over the conduction edge or within 0.6 eV of it, so in a larger cell the band may take its electrons."], "electrons": "one more than O²⁻, OH⁻, H⁻ and H₂ need", "energy_over_the_mean_of_the_two_neighbouring_charges'_forms_in_HSE06_in_dft,_which_is_positive_if_this_form_is_never_the_stable_one_eV": 0.2, "spin's_spread": {"r²SCAN": 0.07, "LAK": 0.056, "HSE06": 0.048}, "atom_with_the_most_spin_in_its_sphere": {"r²SCAN": "In 22", "LAK": "In 22", "HSE06": "In 22"}, "nuclei,_which_are_any_H_and_the_atoms_with_the_most_spin_or_contact_density": [{"nucleus": "¹¹⁵In of atom 22", "neighbours": "O at 2.05, 2.12, 2.14 and 2.32 Å; nearest metal Zn at 3.21 Å", "from_the_defect_Å": 1.99, "in_the_perfect_film": "O at 2.04, 2.09, 2.12, 2.12 and 2.29 Å; nearest metal In at 3.20 Å", "moved_from_there_Å": 0.11, "spin_in_s,_p_and_d": {"r²SCAN": "0.085 0.065 0.007", "LAK": "0.094 0.079 0.005", "HSE06": "0.103 0.069 0.009"}, "isotropic_coupling_MHz": {"r²SCAN": 2620, "LAK": 2780, "HSE06": 2907}, "principal_values_MHz": {"r²SCAN": [2548, 2551, 2760], "LAK": [2696, 2699, 2945], "HSE06": [2827, 2830, 3065]}}, {"nucleus": "¹⁷O of atom 115", "neighbours_(and_how_many_O_each_metal_has)": "Zn at 1.96 Å (4 O), Zn at 2.10 Å (5 O), In at 2.12 Å (4 O), In at 2.22 Å (6 O)", "from_the_defect_Å": 3.19, "in_the_perfect_film": "Zn at 1.97 Å (4 O), Zn at 2.08 Å (5 O), In at 2.12 Å (5 O), In at 2.21 Å (6 O)", "moved_from_there_Å": 0.02, "spin_in_s,_p_and_d": {"r²SCAN": "0.004 0.039 0.000", "LAK": "0.005 0.043 0.000", "HSE06": "0.005 0.041 0.000"}, "isotropic_coupling_MHz": {"r²SCAN": -39.5, "LAK": -41.4, "HSE06": -42.8}, "principal_values_MHz": {"r²SCAN": [-31.9, -32.2, -54.5], "LAK": [-33.4, -33.7, -57.0], "HSE06": [-34.5, -34.7, -59.3]}}, {"nucleus": "¹⁷O of atom 133", "neighbours_(and_how_many_O_each_metal_has)": "In at 2.07 Å (5 O), In at 2.08 Å (5 O), In at 2.14 Å (6 O)", "from_the_defect_Å": 2.42, "in_the_perfect_film": "In at 2.13 Å (6 O), In at 2.14 Å (6 O), In at 2.20 Å (6 O)", "moved_from_there_Å": 0.45, "spin_in_s,_p_and_d": {"r²SCAN": "0.005 0.036 0.000", "LAK": "0.006 0.042 0.000", "HSE06": "0.006 0.035 0.000"}, "isotropic_coupling_MHz": {"r²SCAN": -49.9, "LAK": -51.9, "HSE06": -55.0}, "principal_values_MHz": {"r²SCAN": [-42.5, -42.9, -64.3], "LAK": [-44.1, -44.3, -67.3], "HSE06": [-47.0, -47.7, -70.2]}}, {"nucleus": "¹¹⁵In of atom 37", "neighbours": "O at 2.06, 2.08, 2.12, 2.27 and 2.50 Å; nearest metal In at 3.19 Å", "from_the_defect_Å": 2.26, "in_the_perfect_film": "O at 2.12, 2.15, 2.16, 2.20, 2.32 and 2.44 Å; nearest metal In at 3.17 Å", "moved_from_there_Å": 0.16, "spin_in_s,_p_and_d": {"r²SCAN": "0.013 0.005 0.004", "LAK": "0.011 0.004 0.005", "HSE06": "0.014 0.006 0.005"}, "isotropic_coupling_MHz": {"r²SCAN": 394, "LAK": 317, "HSE06": 402}, "principal_values_MHz": {"r²SCAN": [384, 385, 412], "LAK": [306, 308, 338], "HSE06": [390, 392, 423]}}, {"nucleus": "¹¹⁵In of atom 27", "neighbours": "O at 2.10, 2.12, 2.14, 2.22, 2.26 and 2.28 Å; nearest metal Ga at 2.93 Å", "from_the_defect_Å": 4.94, "in_the_perfect_film": "O at 2.07, 2.13, 2.15, 2.24, 2.27 and 2.30 Å; nearest metal Ga at 2.93 Å", "moved_from_there_Å": 0.02, "spin_in_s,_p_and_d": {"r²SCAN": "0.003 0.002 0.000", "LAK": "0.003 0.002 0.000", "HSE06": "0.003 0.002 0.000"}, "isotropic_coupling_MHz": {"r²SCAN": 98, "LAK": 85, "HSE06": 91}, "principal_values_MHz": {"r²SCAN": [96, 96, 103], "LAK": [82, 82, 89], "HSE06": [89, 89, 96]}}, {"nucleus": "¹¹⁵In of atom 17", "neighbours": "O at 2.04, 2.07, 2.10, 2.12 and 2.23 Å; nearest metal In at 3.19 Å", "from_the_defect_Å": 2.45, "in_the_perfect_film": "O at 2.12, 2.13, 2.13, 2.17, 2.24 and 2.25 Å; nearest metal In at 3.18 Å", "moved_from_there_Å": 0.2, "spin_in_s,_p_and_d": {"r²SCAN": "0.003 -0.001 0.000", "LAK": "0.002 -0.002 0.000", "HSE06": "0.004 -0.001 0.000"}, "isotropic_coupling_MHz": {"r²SCAN": 113, "LAK": 76, "HSE06": 122}, "principal_values_MHz": {"r²SCAN": [111, 111, 116], "LAK": [74, 75, 80], "HSE06": [120, 120, 127]}}], "ESR_pattern's_standard_deviation_mT": {"whole": {"r²SCAN": 274.1, "LAK": 288.4, "HSE06": 302.7}, "without_the_nucleus_that_adds_most": {"r²SCAN": 52.8, "LAK": 41.0, "HSE06": 50.2}}, "run_times": ["r²SCAN single point with spin, and hyperfine couplings, in VASP (173 atoms): 1,813 s on 16 vCPUs (AMD EPYC).", "LAK single point with spin, and hyperfine couplings, in VASP (173 atoms): 1,598 s on 16 vCPUs (Intel Xeon).", "HSE06 single point with spin, and hyperfine couplings, in VASP (173 atoms): 4,166 s on 32 vCPUs (AMD EPYC)."]}